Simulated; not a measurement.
{"material": "amorphous SiO₂/largely crystalline HfO₂ with an oxide layer of 75% Ba and 25% Lu", "family": "dipole layers between amorphous silica and largely crystalline hafnia", "design": {"dopant": "Ba", "codopant": "Lu", "share": 25}, "added_cations_1e14_per_cm2": {"Ba": 5.44, "Lu": 1.81}, "method": "Learned potentials made this structure. NEP89 quenched the two films, and PET-MAD relaxed them, and then, with every mass set to 25 u, melted the middle of the stack at 5000 K, held it at 3200 K for 4.5 ps, cooled it to 1400 K in 9 ps and then to 100 K, and relaxed it. r²SCAN at 500 eV (PAW, Γ point, dipole correction) then relaxed it for up to 12 steps, towards 0.12 eV/Å. Atoms tagged 0 stayed where the potentials put them, and those tagged 2 moved as one body. The undoped stacks' and crystalline oxides' values were calculated beforehand in the DFT code, with the same PAW files. A threshold shift is the vacuum step of a blank, which is the same stack with a layer of HfO₂, less this stack's.", "check_against_measurements": "This method missed its check: for six elements, differences between mean shifts were 0.32 V off, where 0.25 was allowed and predicting no change gives 0.44. That supports a large change's direction, and not its size. The other quantities are unchecked. No measured shift was compared for Ba. No measured shift was compared for Lu.", "limits": "There is no silicon channel, gate metal or fixed charge, and the layer was put at the interface by hand. The potentials have no explicit long-range electrostatics. PET-MAD's energies favour large dipoles more than r²SCAN's do, so it probably exaggerates differences between layers. The slab's free faces can set its gap. The melt's height is fixed by an assumed volume for each oxide, which the added thickness mostly repeats.", "note": "This is one small glass. Its step scatters from glass to glass by 0.6 to 1.2 V, depending on the layer, so only the mean of many is a prediction. A state's shares are as the DFT code divides it among the atoms, and another division would give other shares.", "zero_of_the_shifts": "The blank only adds HfO₂ to HfO₂, which should shift nothing, yet its vacuum step lies 0.26 ± 0.05 V from that of the stack with no layer, for an unknown cause. So the zero of these shifts is unsure by about that much, and those from the blank were mostly more negative than the measured ones.", "threshold_shift_of_all_cells_V": {"mean": -1.091, "standard_error": 0.083, "cells": 128, "mean_from_the_stack_with_no_layer": -0.827}, "r2SCAN": {"vacuum_step_hafnia_less_silica_eV": -0.235, "slab_gap_eV": 3.834, "highest_filled_state_shares": {"Si": 0.01, "O": 0.89, "Hf": 0.0, "Ba": 0.1, "Lu": 0.0}, "lowest_empty_state_shares": {"Si": 0.21, "O": 0.67, "Hf": 0.02, "Ba": 0.09, "Lu": 0.0}, "threshold_shift_V": -1.786, "largest_force_left_eV_per_angstrom": 0.107, "dopants": {"Ba": {"effective_coordination_number": 5.01, "oxygen_bond_angstrom": 2.698, "share_of_its_oxygens_on_Si": 0.48, "share_of_its_oxygens_on_Hf": 0.6}, "Lu": {"effective_coordination_number": 6.16, "oxygen_bond_angstrom": 2.223, "share_of_its_oxygens_on_Si": 0.23, "share_of_its_oxygens_on_Hf": 0.92}}, "Si_O_Si_bridges": 43, "oxygens_on_one_Si": 10, "O_O_bonds": 0}, "structure_from_the_learned_potentials": {"cell_angstrom": [10.5, 10.5, 29.0], "elements": "Si O O Si O O Si O O O O O O O O O O O Si Si O Si O O O O Si Si O O Si O O Si Si O Si O Si Si O O O O Si Si O O O O O O O Si Si O O O Si Si Si O O Si O O O Si O O O Si O Hf Hf O Hf O O O Hf O O Hf O O O O O O Hf Hf Hf O O O O Hf O Hf Hf O O Hf Hf O O Hf O Hf Hf O Hf O Hf O Hf O O O O O Hf O O Hf O O O Hf O O O O O O O O O O O Hf O Hf Ba O Ba Ba O O Ba O Lu O Ba O O Lu O Ba O", "tags": "11011001011100100110111101100100010001010000011110010010001101101000101011122212211221222112121122221112122112222112111122112212112121122122111211111111111111111", "positions_angstrom": [[4.436, 10.232, 11.402], [3.353, 6.921, 9.485], [6.627, 9.704, 5.244], [9.641, 1.583, 12.02], [7.944, 6.097, 12.193], [6.718, 4.893, 7.438], [4.509, 2.993, 8.151], [5.878, 2.912, 9.008], [7.6, 8.615, 7.536], [0.268, 0.35, 11.949], [5.352, 6.145, 11.583], [9.208, 6.806, 8.42], [5.556, 5.339, 5.101], [1.045, 4.351, 5.762], [4.378, 10.007, 9.782], [8.348, 3.036, 8.101], [1.243, 9.675, 5.375], [7.286, 4.766, 10.043], [2.238, 7.537, 10.49], [0.204, 8.68, 6.151], [4.664, 8.764, 12.049], [6.674, 1.558, 12.851], [3.007, 0.458, 11.864], [0.776, 7.036, 9.977], [4.457, 6.346, 7.22], [6.215, 3.092, 12.881], [4.376, 7.21, 12.438], [7.862, 9.688, 6.321], [9.864, 2.401, 6.064], [1.661, 3.752, 10.593], [4.021, 10.445, 8.261], [7.293, 3.114, 5.653], [2.915, 6.08, 5.128], [0.883, 2.678, 9.715], [3.371, 5.82, 8.283], [4.822, 3.277, 6.572], [7.117, 3.914, 8.682], [9.148, 8.786, 9.748], [1.555, 5.878, 6.017], [6.935, 6.085, 10.972], [3.652, 4.265, 8.701], [3.831, 10.454, 5.14], [1.917, 5.953, 7.598], [3.85, 1.557, 8.35], [6.113, 4.17, 6.099], [1.604, 0.143, 11.049], [6.897, 7.32, 9.872], [9.651, 0.008, 16.174], [5.55, 0.721, 11.964], [1.891, 1.73, 5.993], [5.171, 9.845, 7.279], [1.496, 1.147, 9.788], [8.015, 0.734, 6.81], [0.844, 2.901, 6.498], [10.332, 8.997, 16.34], [9.223, 9.119, 5.643], [2.683, 10.059, 7.425], [0.941, 3.118, 8.111], [10.309, 7.91, 8.966], [8.028, 7.889, 8.892], [2.395, 0.167, 5.938], [2.774, 6.977, 11.932], [8.071, 1.163, 12.033], [8.362, 2.306, 6.63], [1.9, 9.126, 10.534], [4.749, 7.971, 5.222], [0.517, 7.113, 5.76], [4.431, 6.442, 5.606], [1.116, 8.634, 15.518], [0.293, 8.938, 7.758], [9.957, 2.492, 10.642], [5.069, 9.499, 5.68], [7.573, 1.237, 17.261], [5.693, 2.134, 16.272], [9.069, 0.322, 18.421], [3.72, 9.113, 22.08], [4.838, 7.364, 22.369], [6.202, 0.361, 23.841], [2.406, 7.358, 20.144], [3.719, 5.618, 22.08], [4.835, 0.363, 22.366], [1.956, 4.341, 13.795], [7.997, 5.644, 18.061], [7.501, 9.107, 23.469], [3.72, 2.115, 22.078], [10.347, 7.416, 20.161], [8.97, 5.61, 22.08], [6.247, 2.107, 21.882], [8.645, 0.357, 23.891], [9.938, 3.532, 16.319], [9.088, 7.306, 18.472], [2.252, 9.111, 23.473], [1.296, 5.613, 19.753], [3.396, 3.865, 23.892], [5.233, 5.774, 18.258], [2.681, 5.827, 18.072], [8.645, 3.856, 23.89], [4.835, 3.866, 22.366], [8.65, 7.359, 23.897], [7.498, 2.106, 23.467], [3.848, 0.307, 18.394], [0.034, 5.727, 18.161], [2.369, 0.361, 19.982], [2.25, 2.113, 23.468], [3.89, 7.372, 18.748], [0.954, 3.864, 23.842], [8.972, 9.107, 22.08], [1.293, 9.125, 19.781], [5.205, 3.877, 20.24], [10.089, 7.359, 22.372], [10.085, 3.858, 22.367], [1.001, 9.102, 21.889], [7.5, 5.608, 23.469], [10.332, 0.213, 20.186], [6.544, 9.072, 19.796], [3.402, 7.366, 23.899], [1.255, 2.089, 19.717], [10.178, 2.053, 18.408], [4.555, 0.436, 16.424], [7.95, 9.06, 18.277], [6.248, 9.105, 21.885], [6.208, 7.359, 23.843], [6.458, 2.087, 19.833], [5.083, 0.307, 20.144], [6.204, 3.862, 23.841], [2.25, 5.614, 23.472], [5.269, 8.94, 18.225], [0.997, 2.107, 21.884], [7.65, 0.447, 19.916], [9.365, 4.044, 18.19], [6.248, 5.609, 21.884], [2.753, 9.047, 18.243], [0.998, 5.607, 21.887], [10.338, 3.983, 20.131], [5.222, 2.153, 18.269], [3.396, 0.365, 23.891], [8.969, 2.106, 22.077], [7.675, 3.613, 19.428], [0.958, 7.358, 23.848], [0.954, 0.363, 23.842], [7.62, 7.274, 19.967], [6.59, 5.495, 19.674], [5.132, 7.398, 20.311], [10.086, 0.358, 22.367], [6.688, 5.292, 14.417], [7.186, 3.374, 15.752], [6.647, 9.297, 16.01], [3.728, 3.707, 12.07], [4.51, 6.866, 13.978], [6.793, 1.013, 14.411], [2.202, 6.345, 15.418], [4.248, 3.477, 16.132], [8.752, 2.018, 15.436], [2.557, 1.957, 18.054], [1.782, 2.385, 15.463], [9.862, 2.384, 13.416], [9.188, 7.812, 16.361], [3.883, 3.944, 18.351], [0.037, 9.12, 18.065], [10.477, 4.836, 12.238], [2.338, 3.854, 19.858]]}, "structure_after_r2SCAN": {"cell_angstrom": [10.5, 10.5, 29.0], "elements": "Si O O Si O O Si O O O O O O O O O O O Si Si O Si O O O O Si Si O O Si O O Si Si O Si O Si Si O O O O Si Si O O O O O O O Si Si O O O Si Si Si O O Si O O O Si O O O Si O Hf Hf O Hf O O O Hf O O Hf O O O O O O Hf Hf Hf O O O O Hf O Hf Hf O O Hf Hf O O Hf O Hf Hf O Hf O Hf O Hf O O O O O Hf O O Hf O O O Hf O O O O O O O O O O O Hf O Hf Ba O Ba Ba O O Ba O Lu O Ba O O Lu O Ba O", "tags": "11011001011100100110111101100100010001010000011110010010001101101000101011122212211221222112121122221112122112222112111122112212112121122122111211111111111111111", "positions_angstrom": [[4.396, 10.238, 11.352], [3.366, 6.864, 9.506], [6.627, 9.704, 5.244], [9.574, 1.396, 11.55], [7.909, 6.204, 12.178], [6.718, 4.893, 7.438], [4.509, 2.993, 8.151], [5.878, 2.915, 9.004], [7.6, 8.615, 7.536], [0.15, 0.143, 11.586], [5.332, 6.2, 11.524], [9.223, 6.799, 8.386], [5.556, 5.339, 5.101], [1.045, 4.351, 5.762], [4.342, 9.945, 9.751], [8.348, 3.036, 8.101], [1.243, 9.675, 5.375], [7.297, 4.782, 10.032], [2.238, 7.501, 10.468], [0.204, 8.68, 6.151], [4.834, 8.844, 12.052], [6.767, 1.61, 12.336], [2.916, 0.3, 11.855], [0.772, 6.98, 9.981], [4.457, 6.346, 7.22], [6.457, 3.15, 12.53], [4.439, 7.294, 12.419], [7.862, 9.688, 6.321], [9.864, 2.401, 6.064], [1.686, 3.686, 10.585], [4.021, 10.445, 8.261], [7.293, 3.114, 5.653], [2.915, 6.08, 5.128], [0.974, 2.634, 9.657], [3.371, 5.82, 8.283], [4.822, 3.277, 6.572], [7.117, 3.914, 8.682], [9.158, 8.754, 9.744], [1.555, 5.878, 6.017], [6.92, 6.11, 10.955], [3.652, 4.265, 8.701], [3.831, 10.454, 5.14], [1.917, 5.953, 7.598], [3.85, 1.557, 8.35], [6.113, 4.17, 6.099], [1.598, 0.042, 10.894], [6.885, 7.311, 9.818], [9.599, -0.145, 15.305], [5.41, 0.911, 11.712], [1.891, 1.73, 5.993], [5.171, 9.845, 7.279], [1.633, 1.124, 9.707], [8.015, 0.734, 6.81], [0.844, 2.901, 6.498], [10.48, 8.968, 15.349], [9.223, 9.119, 5.643], [2.683, 10.059, 7.425], [0.941, 3.118, 8.111], [10.327, 7.885, 8.968], [8.041, 7.872, 8.877], [2.395, 0.167, 5.938], [2.83, 7.115, 11.938], [7.996, 1.058, 11.39], [8.362, 2.306, 6.63], [1.92, 9.075, 10.297], [4.749, 7.971, 5.222], [0.517, 7.113, 5.76], [4.431, 6.442, 5.606], [1.261, 8.901, 14.454], [0.293, 8.938, 7.758], [9.968, 2.376, 10.298], [5.069, 9.499, 5.68], [7.678, 1.126, 16.755], [5.805, 2.005, 15.322], [9.277, 0.119, 17.568], [4.009, 8.946, 21.023], [5.126, 7.198, 21.312], [6.491, 0.195, 22.784], [2.695, 7.206, 19.111], [4.008, 5.451, 21.024], [5.124, 0.196, 21.309], [1.944, 4.294, 13.408], [8.216, 5.551, 17.004], [7.79, 8.94, 22.413], [4.009, 1.948, 21.022], [10.632, 7.284, 19.127], [9.259, 5.444, 21.024], [6.536, 1.94, 20.826], [8.934, 0.19, 22.835], [10.107, 3.606, 15.324], [9.345, 7.181, 17.486], [2.541, 8.945, 22.417], [1.57, 5.457, 18.741], [3.685, 3.698, 22.836], [5.504, 5.627, 17.138], [2.919, 5.662, 17.095], [8.934, 3.689, 22.834], [5.124, 3.699, 21.31], [8.939, 7.192, 22.841], [7.786, 1.94, 22.41], [4.076, 0.128, 17.394], [0.274, 5.607, 17.17], [2.636, 0.204, 18.936], [2.538, 1.947, 22.412], [4.153, 7.214, 17.685], [1.242, 3.697, 22.786], [9.261, 8.94, 21.023], [1.578, 8.956, 18.745], [5.455, 3.744, 19.16], [10.378, 7.192, 21.315], [10.374, 3.692, 21.31], [1.29, 8.935, 20.832], [7.789, 5.441, 22.413], [10.638, 0.108, 19.156], [6.789, 8.899, 18.77], [3.69, 7.199, 22.843], [1.456, 1.934, 18.65], [10.354, 1.885, 17.259], [4.703, 0.282, 15.41], [8.165, 8.889, 17.238], [6.537, 8.938, 20.828], [6.497, 7.192, 22.786], [6.77, 1.866, 18.699], [5.369, 0.125, 19.08], [6.492, 3.695, 22.784], [2.538, 5.447, 22.416], [5.488, 8.796, 17.188], [1.286, 1.94, 20.828], [7.939, 0.188, 19.106], [9.553, 3.949, 17.211], [6.537, 5.442, 20.828], [2.968, 8.858, 17.182], [1.287, 5.441, 20.83], [10.608, 3.784, 19.066], [5.32, 1.973, 17.293], [3.685, 0.198, 22.834], [9.258, 1.939, 21.02], [7.921, 3.519, 18.489], [1.247, 7.191, 22.791], [1.243, 0.197, 22.785], [7.9, 7.111, 18.963], [6.812, 5.343, 18.653], [5.407, 7.194, 19.234], [10.375, 0.191, 21.31], [6.787, 5.392, 14.573], [7.376, 3.253, 15.431], [6.72, 9.107, 14.946], [3.86, 3.813, 11.972], [4.619, 6.994, 13.958], [7.032, 0.968, 13.831], [1.861, 6.342, 14.839], [4.439, 3.358, 15.069], [8.904, 1.908, 14.899], [2.725, 1.798, 17.019], [1.883, 2.04, 14.621], [9.798, 2.173, 12.934], [9.553, 7.606, 15.347], [4.094, 3.795, 17.348], [0.263, 8.994, 17.064], [10.302, 4.667, 12.162], [2.578, 3.682, 18.841]]}, "run_times": ["melt and quench of 2 cells with the learned potential PET-MAD, 64 runs (161 atoms): 1,954 to 5,116 s each on 4 vCPUs (AMD EPYC, Intel Xeon).", "r²SCAN relaxation, 128 runs (161 atoms): 110 to 1,022 s each on 16 vCPUs (AMD EPYC, Intel Xeon).", "HSE06 single point, 4 runs (161 atoms): 421 to 685 s each on 16 vCPUs (AMD EPYC, Intel Xeon)."]}